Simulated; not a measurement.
{"formula": "NbNi2Ir", "space_group": "P4/mmm", "property": "plasma frequency and Fermi velocity", "method": {"name": "r²SCAN", "program": "The DFT code and BoltzTraP2 26.3.1", "known_error": "In our tests on 28 metals, its plasma frequencies missed the measured ones by 13% in the median and were mostly too high, most of all in the magnets Fe and FeSn, at 1.7 and 2.6 times the measured."}, "notes": ["BoltzTraP2 interpolated the bands from 855 irreducible k-points. The sums over the Fermi surface are at 300 K, without spin–orbit coupling. The plasma frequency is Drude's, unscreened. All electrons are taken to have one mean free path λ, which isn't calculated. Correlations that make electrons heavier are left out."], "caution": "The crystal's structure or ground state is in some doubt; see the notes after the results.", "values": {"plasma_frequency_eV": 3.0, "rms_fermi_velocity_1e5_m_per_s": 3.76, "resistivity_times_mean_free_path_1e-16_ohm_m2": 25.5, "lowest_plasma_frequency_eV": 3.0, "highest_plasma_frequency_eV": 3.01, "resistivity_times_mean_free_path_along_best_axis_1e-16_ohm_m2": 24.3, "resistivity_times_mean_free_path_along_worst_axis_1e-16_ohm_m2": 28.1}, "structure": {"cell": {"a": 3.721, "c": 3.78}, "sites": [["Nb", "1a", 0, 0, 0], ["Ni", "2e", 0, 0.5, 0.5], ["Ir", "1c", 0.5, 0.5, 0]], "relaxed_in": "r²SCAN", "starting_structure": "a calculated one from the Alexandria database"}, "ground_state": {"method": "r²SCAN", "program": "dft", "energy_above_hull_meV_per_atom": 39, "magnetic_order": "none"}, "notes_on_the_results": {"notes": ["The plasma frequency is 3.00 eV in the ab plane and 3.01 along c, with a root mean square of 3.00. On their own k-mesh, these sums have 0.32 states per eV and atom at the Fermi level.", "The resistivity times λ is 24.3 × 10⁻¹⁶ Ω m² in the ab plane and 28.1 along c, with a harmonic mean of 25.5.", "The remaining notes are on the crystal's structure and ground state.", "The crystal lies 39 meV per atom above another structure of this formula, one from OQMD in space group Cmcm."]}, "run_times": {"this_property": ["r²SCAN single point with band energies, 5 runs (4 atoms, 864 k-points): from 5 s (bands at 135 k-points) to 16 s (bands at 855 k-points) on 4 vCPUs, summing to 44 s.", "BoltzTraP2, band interpolation and Boltzmann transport, 3 runs (4 atoms, 6 bands): from 5 s (135 irreducible k-points) to 8 s (855 irreducible k-points) on 4 vCPUs (AMD EPYC), summing to 19 s.", "Together these used 4.2 vCPU-minutes."]}}